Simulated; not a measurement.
{"formula": "CsLaTa2O7", "space_group": "P4/mmm", "property": "effective masses", "method": {"name": "r²SCAN without spin–orbit coupling or phonons, as the bare bands' conductivity masses, averaged over each edge's carriers at 300 K", "program": "The DFT code and BoltzTraP2 26.3.1", "known_error": "We have no test on bands as narrow as its holes', whose masses depend strongly on the functional, and whose real carriers often hop as small polarons, while in our tests the electrons' masses of 12 semiconductors were 8% off HSE06's."}, "notes": ["A carrier's mass is the harmonic mean over directions.", "The distance to the next band is the least at one k-point, among the states within 0.1 eV of the edge.", "Values are capped at 50 mₑ. A heavier mass is only rough, and the interpolation's noise can make it far too light.", "The remaining notes are on the crystal's structure and ground state.", "The gap in r²SCAN is typically 20 to 30% too narrow, by our tests."], "values": {"electron_mass_mₑ": 0.57, "electron_masses_by_direction_mₑ": {"in the ab plane": 0.38, "along c": "over 50"}, "electron_density_of_states_mass_mₑ": 1.3, "effective_density_of_conduction_states_at_300_K_per_cm3": 3.9e+19, "conduction_bottom_at": "Γ", "distance_to_the_next_conduction_band_eV": 0.05, "hole_mass_mₑ": 3.0, "hole_masses_by_direction_mₑ": {"in the ab plane": 2.1, "along c": 25}, "hole_density_of_states_mass_mₑ": 5.6, "effective_density_of_valence_states_at_300_K_per_cm3": 3.4e+20, "valence_top_at": "M", "distance_to_the_next_valence_band_eV": 0.0}, "structure": {"cell": {"a": 3.895, "c": 11.415}, "sites": [["Cs", "1a", 0, 0, 0], ["La", "1b", 0, 0, 0.5], ["Ta", "2h", 0.5, 0.5, 0.3013], ["O", "1d", 0.5, 0.5, 0.5], ["O", "2h", 0.5, 0.5, 0.1452], ["O", "4i", 0, 0.5, 0.3381]], "relaxed_in": "r²SCAN", "starting_structure": "a calculated one, made by putting other elements into a structure from the Materials Project or the Crystallography Open Database and relaxing it with the learned potential PET-OMat"}, "ground_state": {"method": "r²SCAN", "program": "dft", "energy_above_hull_meV_per_atom": 3, "magnetic_order": "none"}, "notes_on_the_results": {"notes": ["Electrons, whose edge lies at Γ: 0.38 mₑ in the ab plane and over 33000 along c, with a harmonic mean of 0.57. Their density-of-states mass, with all bands and valleys, is 1.34 mₑ. At the edge's own wavevector, the next band lies 0.06 eV higher. Among the states within 0.1 eV of the edge, that vertical distance falls to about 0.05 eV.", "Two bands meet at the valence top, to within 5 meV."]}, "run_times": {"this_property": ["r²SCAN single point with band energies, 2 runs (11 atoms, 50 k-points): 6 s (bands at 1 k-point) and 8 s (bands at 44 k-points) on 4 vCPUs (Intel Xeon).", "r²SCAN single point with band energies, 5 runs (11 atoms, 50 k-points): from 10 s (bands at 226 k-points) to 16 s (bands at 320 k-points) on 16 vCPUs (AMD EPYC), summing to 62 s.", "BoltzTraP2, band interpolation and Boltzmann transport (11 atoms, 5 bands, 616 irreducible k-points): 16 s on 4 vCPUs (Intel Xeon).", "Together these used 19 vCPU-minutes."]}}